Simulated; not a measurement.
{"title": "Neutral ligand's displacement, on hydroxylated α-Al₂O₃(0001), with 15.3 bridging OH per nm²: a surface O displaces CO from Ru(dmbd)(CO)₃", "sort": "neutral ligand's displacement", "process": "Steps of this sort occur in a precursor's half-cycle of atomic layer deposition. These molecules and this surface are one of many combinations that were calculated for comparison, and need not be a working process.", "equation": "Ru(dmbd)(CO)₃ → Ru(dmbd)(CO)₂* + CO", "notation": "A star marks what is bound to the surface. dmbd is 2,3-dimethylbutadiene and CO is carbonyl.", "surface": "hydroxylated α-Al₂O₃(0001), with 15.3 bridging OH per nm²", "molecules": ["Ru(dmbd)(CO)₃, tricarbonyl(2,3-dimethylbutadiene)ruthenium", "CO, carbon monoxide"], "series": [{"series": "on several surfaces: a surface X displaces CO from Ru(dmbd)(CO)₃", "what_changes": "the surface", "here": "hydroxylated α-Al₂O₃(0001), with 15.3 bridging OH per nm²"}, {"series": "on hydroxylated α-Al₂O₃(0001), with 15.3 bridging OH per nm²: a surface O displaces CO from a precursor of Ru", "what_changes": "the rest of the precursor", "here": "Ru(dmbd)(CO)₃"}], "method": {"slab": "The slab was cut from the bulk crystal, with 4 Al–O₃–Al layers, of which the lowest is held. Each outer Al was replaced by three H. Its back is bare and relaxed. The cell has r²SCAN+rVV10's own lattice constants. For this record DFT relaxed all but the 35 held atoms of the slab's 154 (Al₄₉H₂₁O₈₄), in a periodic cell of 12.58 by 12.58 Å at 120° (1.37 nm²) that is 27.5 Å high.", "dft": "Plane-wave PAW DFT in our DFT code, with a cutoff of 540 eV (around which the plane waves fade out), the Γ point alone, Gaussian smearing of 0.01 eV and a dipole correction. Each gas is one molecule in a box, at the same cutoff. Structures were converged on r²SCAN+rVV10's own forces, to 0.03 eV/Å unless a doubt says otherwise, by our optimiser, in which a learned potential only chooses the next point. Each energy is then a single point with a search for lower electronic states, magnetic ones included. The values in HSE06-D3(BJ), rev-vdW-DF2, RPBE and ωB97M-V are such single points on r²SCAN+rVV10's structures, and not those methods' own minima or saddles. RPBE has no dispersion term, so can put a state that dispersion binds, as it does a large adsorbed molecule, far too high.", "search": "Paths were searched with the potential PET-MAD (PET-MAD-S 1.6, learned from r²SCAN without spin), with D3(BJ) added. From 6 choices of reacting atoms it relaxed 224 poses with the bonds half made, tried to climb from 37 of them to saddles, and drove the bonds from 20 other starts, and found 18 paths, repeats included. A second learned potential made 184 further searches for saddles and relaxed 200 poses of the adsorbed gas. The path that is given began as the second potential's proposal. 7 of the lowest paths were then tried in DFT. The record gives one that runs downhill from the gas if there is one, and otherwise the lowest, preferring those without side reactions. Each saddle has a negative curvature in DFT, and was followed down on both sides. A lower path, or another reaction altogether, may exist. Any barrier between the gas and the path's start wasn't searched for in DFT.", "zero_point_terms": "They are harmonic, from the vibrations of 7 atoms at and around the reacting bonds, with all the others held. Each is for r²SCAN+rVV10's own states, and needn't suit a method whose value is between others. None is given for a value whose free molecule isn't wholly among those atoms.", "warnings": "The optimiser's points go through the program's interface for dynamics, which can warn of a trajectory's energy whenever the search jumps to an unrelated structure. A real change of electronic state at a given structure shows against its single point, and is then listed as a doubt."}, "known_errors": ["This sort of step hasn't been checked against measurements. Where 17 of our saddles' energies from the gas were set against experiments, mostly for small molecules on silicon and metals, r²SCAN+rVV10 was off by 0.38 eV on average (70% of their mean size), and too low in 16. On the same structures the error was 0.30 eV (55%) in rev-vdW-DF2, 0.28 eV (51%) in RPBE.", "In 97 random steps of this kind, searched with one potential, a second search with twice the tries found a path more than 0.1 eV lower, or one with no barrier, in 16, where barriers averaged 0.9 eV. Three slower ones hadn't ended, and neither search can find a mechanism that wasn't among its routes.", "On our structures, mostly of non-metals, VASP's single points repeated 133 of r²SCAN+rVV10's barriers to 0.008 eV on average (1% of their mean size), and 159 reaction energies to 0.012 eV (1%). A finer k-mesh moved such values by under 0.01 eV on average (under 1%), and by 0.17 eV at most.", "Energies are electronic ones, extrapolated to no smearing, with no zero-point, thermal or entropy terms and no spin–orbit coupling. They hold for this slab and coverage, and the slab's size wasn't varied for this case."], "reacting_bonds": {"site_and_mechanism": "at an OH bonded to two Al", "bonds_to_form": ["Ru155–O128"], "bonds_to_break": ["Ru155–C176"]}, "outcome": "One saddle was found on the path.", "values": [{"quantity": "barrier", "definition": "The energy of the saddle less that of the adsorbed complex. The path itself starts 0.11 eV above the latter, and no barrier between those two was calculated. In RPBE, another of the path's saddles or minima gives a larger value, which is the one given.", "eV": {"r²SCAN+rVV10": 1.87, "HSE06-D3(BJ)": 1.85, "rev-vdW-DF2": 1.83, "RPBE": 1.81, "ωB97M-V": 1.7}, "agreement": "The slab's 4 methods with dispersion span 0.17 eV, or 9% of r²SCAN+rVV10's value.", "zero_point_term_to_add_eV": {"r²SCAN+rVV10": -0.06}}, {"quantity": "saddle's energy from the gas", "definition": "The energy of the saddle less that of the reactants apart. It's negative where the saddle lies below the gas's level.", "eV": {"r²SCAN+rVV10": 1.11, "HSE06-D3(BJ)": 1.0, "rev-vdW-DF2": 1.19, "RPBE": 2.09, "ωB97M-V": 0.89}, "agreement": "The slab's 4 methods with dispersion agree on the sign, and span 0.30 eV, or 27% of r²SCAN+rVV10's value. RPBE, without dispersion, has the same sign as r²SCAN+rVV10."}, {"quantity": "reverse barrier", "definition": "The energy of the saddle less that of the path's end.", "eV": {"r²SCAN+rVV10": 0.76, "HSE06-D3(BJ)": 0.74, "rev-vdW-DF2": 0.7, "RPBE": 0.26, "ωB97M-V": 0.77}, "agreement": "The slab's 4 methods with dispersion span 0.07 eV, or 9% of r²SCAN+rVV10's value.", "zero_point_term_to_add_eV": {"r²SCAN+rVV10": 0.0}}, {"quantity": "largest rise", "definition": "Each method's own largest rise from one state to a later one, between the reactants and the products, among the states that it calculated. In r²SCAN+rVV10 it's from the adsorbed complex to the saddle.", "eV": {"r²SCAN+rVV10": 1.87, "HSE06-D3(BJ)": 1.85, "rev-vdW-DF2": 1.83, "RPBE": 2.09, "ωB97M-V": 1.7}, "agreement": "The slab's 4 methods with dispersion span 0.17 eV, or 9% of r²SCAN+rVV10's value.", "zero_point_term_to_add_eV": {"r²SCAN+rVV10": -0.06}}, {"quantity": "adsorption energy", "definition": "The energy of the adsorbed complex less that of the reactants apart. It's negative where the gas binds, before it reacts. Places near the reacting sites were searched, and DFT also began from the lowest pose of a separate search over the whole face.", "eV": {"r²SCAN+rVV10": -0.75, "HSE06-D3(BJ)": -0.85, "rev-vdW-DF2": -0.64, "RPBE": 0.35, "ωB97M-V": -0.81}, "agreement": "The slab's 4 methods with dispersion agree on the sign, and span 0.21 eV, or 28% of r²SCAN+rVV10's value. RPBE, without dispersion, has the opposite sign to r²SCAN+rVV10."}, {"quantity": "reaction energy", "definition": "The energy of the products apart less that of the reactants apart. It's negative where the step releases energy. The surface after was relaxed from this path's end, and may not be in its lowest form.", "eV": {"r²SCAN+rVV10": 0.6, "HSE06-D3(BJ)": 0.52, "rev-vdW-DF2": 0.7, "RPBE": 1.74, "ωB97M-V": 0.36}, "agreement": "The slab's 4 methods with dispersion agree on the sign, and span 0.34 eV, or 57% of r²SCAN+rVV10's value. RPBE, without dispersion, has the same sign as r²SCAN+rVV10."}, {"quantity": "reaction energy to the lowest product found", "definition": "The same equation's energy, to the lowest product of a separate search over sites and conformers, which a learned potential proposed and DFT relaxed. No path to that product was calculated. This case's series take this value. Its route or site, before it relaxed: at an OH bonded to two Al. In it O128 is bonded to H151, Al109, Al100 and Ru155; Ru155 is bonded to C174, C172, C157, C159, C161, C156 and O128.", "eV": {"r²SCAN+rVV10": 0.49, "HSE06-D3(BJ)": 0.39, "rev-vdW-DF2": 0.62, "RPBE": 1.72, "ωB97M-V": 0.2}, "agreement": "The slab's 4 methods with dispersion agree on the sign, and span 0.42 eV, or 86% of r²SCAN+rVV10's value. RPBE, without dispersion, has the same sign as r²SCAN+rVV10."}, {"quantity": "reaction energy before anything leaves", "definition": "The energy of the path's end less that of the reactants apart.", "eV": {"r²SCAN+rVV10": 0.36, "HSE06-D3(BJ)": 0.26, "rev-vdW-DF2": 0.5, "RPBE": 1.83, "ωB97M-V": 0.12}, "agreement": "The slab's 4 methods with dispersion agree on the sign, and span 0.38 eV, or 106% of r²SCAN+rVV10's value. RPBE, without dispersion, has the same sign as r²SCAN+rVV10."}, {"quantity": "desorption energy of what leaves", "definition": "The energy of the products apart less that of the path's end. It includes the surface's relaxation afterwards, and no barrier to it was searched for.", "eV": {"r²SCAN+rVV10": 0.24, "HSE06-D3(BJ)": 0.25, "rev-vdW-DF2": 0.21, "RPBE": -0.09, "ωB97M-V": 0.24}, "agreement": "The slab's 4 methods with dispersion agree on the sign, and span 0.04 eV, or 17% of r²SCAN+rVV10's value. RPBE, without dispersion, has the opposite sign to r²SCAN+rVV10.", "zero_point_term_to_add_eV": {"r²SCAN+rVV10": -0.02}}], "rate_constants": {"about": "log₁₀ of rates in s⁻¹ over one saddle at one site, by harmonic transition-state theory. Each takes its method's energies, and r²SCAN+rVV10's quantum vibrations of the atoms that the zero-point terms cover, with those under 50 cm⁻¹ raised to that. The spread is that of the methods with dispersion. It isn't the whole error, since tunnelling, other paths, anharmonic motion and the other atoms' entropy are left out. None is given where a barrier is too low for the theory, or from a molecule that the method binds by under 3kT. They haven't been checked against measurements, and aren't rates of growth or etching.", "tables": [{"of": "From the adsorbed complex over the saddle. The molecule can desorb instead, so this doesn't rank gases by how readily they react. In RPBE another saddle or minimum gives a larger rise, so there the step is probably slower.", "rates": [{"celsius": 100, "log10_per_second": {"r²SCAN+rVV10": -11.1, "HSE06-D3(BJ)": -10.8, "rev-vdW-DF2": -10.5, "RPBE": null, "ωB97M-V": -8.8}, "spread_in_decades": 2.3}, {"celsius": 200, "log10_per_second": {"r²SCAN+rVV10": -5.8, "HSE06-D3(BJ)": -5.6, "rev-vdW-DF2": -5.4, "RPBE": null, "ωB97M-V": -4.0}, "spread_in_decades": 1.8}, {"celsius": 300, "log10_per_second": {"r²SCAN+rVV10": -2.3, "HSE06-D3(BJ)": -2.2, "rev-vdW-DF2": -2.0, "RPBE": null, "ωB97M-V": -0.9}, "spread_in_decades": 1.4}, {"celsius": 400, "log10_per_second": {"r²SCAN+rVV10": 0.1, "HSE06-D3(BJ)": 0.2, "rev-vdW-DF2": 0.4, "RPBE": null, "ωB97M-V": 1.3}, "spread_in_decades": 1.2}]}, {"of": "Backwards from the path's end over the saddle. The molecule can desorb instead, so this doesn't rank gases by how readily they react.", "rates": [{"celsius": 100, "log10_per_second": {"r²SCAN+rVV10": 1.8, "HSE06-D3(BJ)": 2.0, "rev-vdW-DF2": 2.6, "RPBE": null, "ωB97M-V": 1.6}, "spread_in_decades": 1.0}, {"celsius": 200, "log10_per_second": {"r²SCAN+rVV10": 4.0, "HSE06-D3(BJ)": 4.2, "rev-vdW-DF2": 4.6, "RPBE": null, "ωB97M-V": 3.8}, "spread_in_decades": 0.8}, {"celsius": 300, "log10_per_second": {"r²SCAN+rVV10": 5.4, "HSE06-D3(BJ)": 5.5, "rev-vdW-DF2": 5.9, "RPBE": null, "ωB97M-V": 5.2}, "spread_in_decades": 0.7}, {"celsius": 400, "log10_per_second": {"r²SCAN+rVV10": 6.4, "HSE06-D3(BJ)": 6.5, "rev-vdW-DF2": 6.8, "RPBE": null, "ωB97M-V": 6.2}, "spread_in_decades": 0.6}]}]}, "states": {"about": "All of these are r²SCAN+rVV10's, unless a key names another method. An atom's number is its place in the cell, and a bonded neighbour is any atom within about 1.3 times the sum of the covalent radii, which at a saddle can be a mere contact. Energies count from the surface before the step, with any arriving gas far away. An imaginary wavenumber is from DFT's curvature along a direction that the optimiser's model gave, so its size is a lower limit. Stiff vibrations are the harmonic ones above 1300 cm⁻¹, of the atoms around the reacting bonds alone. A slab's gap and edges are those of the whole thin slab at its k-points, surface states and underside included, so they aren't the material's own. Where a molecule has no bound empty level, its LUMO is a state of its box. The dipole is the whole cell's, and is positive where its positive end is on top.", "in_order": [{"state": "the surface before the step", "is": "a minimum", "stiff_vibrations_per_cm": [3614], "bonded_neighbours_Å": {"O128": "H151 0.97, Al109 1.82, Al100 1.93"}, "bader_charges_e": {"O128": -1.5}, "gap_eV": {"r²SCAN+rVV10": 5.0, "HSE06-D3(BJ)": 5.69}, "band_edges_from_the_vacuum_eV": {"r²SCAN+rVV10": {"highest_filled": -5.57, "lowest_empty": -0.57}, "HSE06-D3(BJ)": {"highest_filled": -6.32, "lowest_empty": -0.63}}, "dipole_e_Å": 0.84}, {"state": "the arriving gas", "is": "a molecule of RuC₉H₁₀O₃", "lengths_Å": {"Ru155–C176": 1.91}, "stiff_vibrations_per_cm": [2063], "bonded_neighbours_Å": {"Ru155": "C174 1.91, C172 1.91, C176 1.91, C161 2.20, C156 2.20, C159 2.21, C157 2.21", "C176": "O177 1.14, Ru155 1.91"}, "bader_charges_e": {"Ru155": 0.87, "C176": 1.01}, "homo_lumo_gap_eV": {"r²SCAN+rVV10": 4.22, "HSE06-D3(BJ)": 5.02}}, {"state": "the adsorbed complex", "is": "a minimum off the path, the lowest that was found with the gas whole, which may lie at another site", "energy_eV": -0.75, "lengths_Å": {"Ru155–C176": 1.91, "C156–H138": 2.4, "H168–O127": 2.34}, "stiff_vibrations_per_cm": [2056, 3619], "bonded_neighbours_Å": {"O127": "H150 0.97, Al108 1.81, Al99 1.93", "H138": "O117 0.96", "Ru155": "C174 1.91, C172 1.91, C176 1.91, C161 2.20, C156 2.20, C159 2.22, C157 2.22", "C156": "H163 1.08, H162 1.09, C157 1.44, Ru155 2.20", "H168": "C160 1.10", "C176": "O177 1.15, Ru155 1.91"}, "bader_charges_e": {"O127": -1.5, "H138": 0.57, "Ru155": 0.87, "C156": -0.2, "H168": 0.07, "C176": 1.01, "sum over the atoms from the gas": 0.0}, "gap_eV": {"r²SCAN+rVV10": 4.14, "HSE06-D3(BJ)": 4.96}, "dipole_e_Å": 0.19}, {"state": "the path's start", "is": "a minimum", "energy_eV": -0.64, "lengths_Å": {"Ru155–O128": 5.08, "Ru155–C176": 1.92}, "stiff_vibrations_per_cm": [2053, 3612], "bonded_neighbours_Å": {"O128": "H151 0.97, Al109 1.82, Al100 1.92", "Ru155": "C174 1.91, C172 1.91, C176 1.92, C161 2.20, C159 2.21, C156 2.21, C157 2.22", "C176": "O177 1.15, Ru155 1.92"}, "bader_charges_e": {"O128": -1.5, "Ru155": 0.86, "C176": 1.0, "sum over the atoms from the gas": -0.01}, "gap_eV": {"r²SCAN+rVV10": 3.93, "HSE06-D3(BJ)": 5.0}, "dipole_e_Å": 0.91}, {"state": "the saddle", "is": "a saddle", "energy_eV": 1.11, "lengths_Å": {"Ru155–O128": 3.78, "Ru155–C176": 3.27}, "angles_deg": {"C176–Ru155–O128": 75}, "imaginary_wavenumber_per_cm": 68, "stiff_vibrations_per_cm": [2156, 3598], "bonded_neighbours_Å": {"O128": "H151 0.97, Al109 1.82, Al100 1.93", "Ru155": "C174 1.88, C172 1.88, C157 2.17, C159 2.18, C161 2.25, C156 2.27", "C176": "O177 1.13"}, "bader_charges_e": {"O128": -1.5, "Ru155": 0.73, "C176": 1.19}, "gap_eV": {"r²SCAN+rVV10": 2.53, "HSE06-D3(BJ)": 3.39}, "dipole_e_Å": 0.92}, {"state": "the path's end", "is": "a minimum", "energy_eV": 0.36, "lengths_Å": {"Ru155–O128": 2.34, "Ru155–C176": 5.09}, "stiff_vibrations_per_cm": [2175, 3476], "bonded_neighbours_Å": {"O128": "H151 0.98, Al109 1.87, Al100 2.09, Ru155 2.34", "Ru155": "C172 1.88, C174 1.88, C157 2.16, C159 2.17, C156 2.22, C161 2.24, O128 2.34", "C176": "O177 1.13"}, "bader_charges_e": {"O128": -1.43, "Ru155": 0.89, "C176": 1.2}, "gap_eV": {"r²SCAN+rVV10": 3.77, "HSE06-D3(BJ)": 4.65}, "dipole_e_Å": 0.78}, {"state": "the surface after the step", "is": "a minimum", "lengths_Å": {"Ru155–O128": 2.34}, "stiff_vibrations_per_cm": [3478], "bonded_neighbours_Å": {"O128": "H151 0.98, Al109 1.87, Al100 2.09, Ru155 2.34", "Ru155": "C172 1.88, C174 1.88, C157 2.15, C159 2.17, C156 2.23, C161 2.24, O128 2.34"}, "bader_charges_e": {"O128": -1.43, "Ru155": 0.9}, "gap_eV": {"r²SCAN+rVV10": 3.78, "HSE06-D3(BJ)": 4.66}, "band_edges_from_the_vacuum_eV": {"r²SCAN+rVV10": {"highest_filled": -5.44, "lowest_empty": -1.66}, "HSE06-D3(BJ)": {"highest_filled": -5.92, "lowest_empty": -1.26}}, "dipole_e_Å": 0.83}, {"state": "the leaving gas", "is": "a molecule of CO", "stiff_vibrations_per_cm": [2196], "bonded_neighbours_Å": {"C176": "O177 1.13"}, "bader_charges_e": {"C176": 1.21}, "homo_lumo_gap_eV": {"r²SCAN+rVV10": 7.82, "HSE06-D3(BJ)": 9.19}}]}, "structures": {"about": "Positions in Å of the reacting groups and the atoms that hold them, with the vacuum along +z. The slab is periodic in its plane, so two bonded atoms may be printed a cell apart. The minima and saddles are r²SCAN+rVV10's.", "the path's start": "Al100 1.80 5.19 11.39; Al109 3.57 3.13 11.71; O128 3.17 4.66 12.62; H151 3.92 5.27 12.64; Ru155 5.65 3.27 16.83; C156 6.35 1.74 15.39; C157 7.24 1.76 16.51; C158 8.70 2.06 16.29; C159 6.66 1.55 17.79; C160 7.46 1.59 19.06; C161 5.24 1.34 17.81; H162 6.77 2.06 14.44; H163 5.57 0.98 15.30; H164 8.82 2.62 15.36; H165 9.15 2.62 17.10; H166 9.25 1.11 16.18; H167 8.30 2.29 19.02; H168 7.87 0.59 19.26; H169 6.83 1.86 19.90; H170 4.77 1.33 18.79; H171 4.78 0.67 17.10; C172 6.64 4.68 16.01; O173 7.29 5.50 15.53; C174 5.39 4.26 18.44; O175 5.24 4.81 19.43; C176 3.90 3.48 16.08; O177 2.84 3.53 15.66", "the saddle": "Al100 1.80 5.19 11.39; Al109 3.57 3.13 11.71; O128 3.17 4.65 12.63; H151 3.93 5.26 12.64; Ru155 3.95 3.12 16.00; C156 5.83 2.00 15.41; C157 5.78 2.27 16.80; C158 6.86 3.09 17.45; C159 4.65 1.77 17.55; C160 4.52 2.05 19.02; C161 3.66 1.06 16.85; H162 6.63 2.44 14.83; H163 5.42 1.08 14.99; H164 7.43 3.63 16.69; H165 6.47 3.80 18.17; H166 7.56 2.43 17.97; H167 4.83 3.06 19.28; H168 5.14 1.35 19.58; H169 3.48 1.91 19.34; H170 2.76 0.80 17.39; H171 3.88 0.43 16.00; C172 4.54 4.85 15.54; O173 4.91 5.93 15.40; C174 2.58 3.90 17.02; O175 1.84 4.38 17.76; C176 0.99 1.95 15.23; O177 0.10 2.57 15.54", "the path's end": "Al100 1.77 5.19 11.37; Al109 3.58 3.10 11.71; O128 3.24 4.61 12.75; H151 3.99 5.24 12.66; Ru155 3.24 4.44 15.09; C156 5.39 4.18 15.57; C157 4.57 4.07 16.74; C158 4.76 4.98 17.91; C159 3.57 3.05 16.72; C160 2.63 2.82 17.87; C161 3.47 2.26 15.53; H162 6.07 5.03 15.56; H163 5.84 3.27 15.16; H164 5.26 5.90 17.61; H165 3.82 5.25 18.40; H166 5.40 4.49 18.66; H167 2.34 3.74 18.37; H168 3.12 2.18 18.61; H169 1.73 2.31 17.53; H170 2.63 1.57 15.50; H171 4.37 1.87 15.05; C172 3.39 6.30 15.35; O173 3.56 7.39 15.67; C174 1.40 4.41 15.47; O175 0.33 4.33 15.91; C176 -0.32 0.81 15.30; O177 -1.33 1.24 15.56"}, "run_times": ["search for the step's paths with the learned potential PET-MAD and D3(BJ) (177 atoms): 8,773 s on 16 vCPUs (Intel Xeon).", "first guesses at the step's saddles with the learned potential PET-MAD and D3(BJ) (177 atoms): 773 s on 16 vCPUs (Intel Xeon).", "searches for saddles and their ends with a learned potential, and not DFT, 3 runs (177 atoms): 45 to 501 s each on one shared H100.", "turning groups about their bonds, with no energies: 3 s on 4 vCPUs (AMD EPYC).", "relaxations with a learned potential, and not DFT, 2 runs (175 to 177 atoms): 45 to 86 s each on one shared H100.", "checks of the proposed structures with the learned potential PET-MAD and D3(BJ), 2 runs (177 atoms): 83 to 365 s each on 8 vCPUs (AMD EPYC, Intel Xeon).", "r²SCAN+rVV10 relaxation in our DFT code, with the learned potential PET-MAD choosing the steps, 11 runs (154 to 177 atoms): 34 to 457 s each on 16 vCPUs (AMD EPYC, AMD EPYC 9755, Intel Xeon).", "r²SCAN+rVV10 single point in our DFT code, with a search for lower electronic states, 14 runs (154 to 177 atoms): 51 to 261 s each on 16 vCPUs (AMD EPYC, AMD EPYC 9755, Intel Xeon, Intel Xeon Platinum 8488C).", "r²SCAN+rVV10 relaxation of a molecule in our DFT code, with the learned potential PET-MAD choosing the steps (23 atoms): 62 s on 16 vCPUs (AMD EPYC).", "r²SCAN+rVV10 single point of a molecule in our DFT code, with a search for lower electronic states (23 atoms): 45 s on 16 vCPUs (AMD EPYC).", "r²SCAN+rVV10 search for saddles and their ends in our DFT code, with the learned potential PET-MAD choosing the steps (177 atoms): 6,718 s on 16 vCPUs (Intel Xeon).", "search for the lowest product with the learned potential PET-MAD and D3(BJ) (177 atoms): 841 s on 16 vCPUs (AMD EPYC).", "r²SCAN+rVV10 relaxation of a molecule in our DFT code, with the learned potential PET-MAD choosing the steps (2 atoms): 28 s on 8 vCPUs (Intel Xeon).", "r²SCAN+rVV10 single point of a molecule in our DFT code, with a search for lower electronic states (2 atoms): 33 s on 8 vCPUs (Intel Xeon).", "rev-vdW-DF2 single point in our DFT code, with a search for lower electronic states, 2 runs (154 to 175 atoms): 34 to 226 s each on 16 vCPUs (AMD EPYC, Intel Xeon).", "RPBE single point in our DFT code, with a search for lower electronic states, 2 runs (154 to 175 atoms): 23 to 156 s each on 16 vCPUs (AMD EPYC, Intel Xeon).", "HSE06-D3(BJ) single point in our DFT code, with a search for lower electronic states (175 atoms): 458 s on 16 vCPUs (Intel Xeon).", "ωB97M-V single point in our DFT code, with a search for lower electronic states (175 atoms): 1,451 s on 16 vCPUs (Intel Xeon).", "rev-vdW-DF2 single point of a molecule in our DFT code, with a search for lower electronic states (23 atoms): 27 s on 16 vCPUs (AMD EPYC).", "RPBE single point of a molecule in our DFT code, with a search for lower electronic states (23 atoms): 22 s on 16 vCPUs (AMD EPYC).", "HSE06-D3(BJ) single point of a molecule in our DFT code, with a search for lower electronic states (23 atoms): 41 s on 16 vCPUs (AMD EPYC).", "ωB97M-V single point of a molecule in our DFT code, with a search for lower electronic states (23 atoms): 153 s on 16 vCPUs (AMD EPYC).", "rev-vdW-DF2 single point of a molecule in our DFT code, with a search for lower electronic states (2 atoms): 39 s on 8 vCPUs (Intel Xeon).", "RPBE single point of a molecule in our DFT code, with a search for lower electronic states (2 atoms): 27 s on 8 vCPUs (Intel Xeon).", "HSE06-D3(BJ) single point of a molecule in our DFT code, with a search for lower electronic states (2 atoms): 23 s on 8 vCPUs (Intel Xeon).", "ωB97M-V single point of a molecule in our DFT code, with a search for lower electronic states (2 atoms): 58 s on 8 vCPUs (Intel Xeon).", "HSE06-D3(BJ) single point in our DFT code, with a search for lower electronic states (154 atoms): 17 s on one H200.", "ωB97M-V single point in our DFT code, with a search for lower electronic states (154 atoms): 31 s on one H200.", "rev-vdW-DF2 single points on 5 structures in our DFT code, with a search for lower electronic states (177 atoms): 603 s on 16 vCPUs (AMD EPYC 9755).", "RPBE single points on 5 structures in our DFT code, with a search for lower electronic states (177 atoms): 470 s on 16 vCPUs (AMD EPYC 9755).", "HSE06-D3(BJ) single points on 5 structures in our DFT code, with a search for lower electronic states (177 atoms): 2,492 s on 16 vCPUs (AMD EPYC 9755).", "ωB97M-V single points on 5 structures in our DFT code, with a search for lower electronic states (177 atoms): 160 s on one H100.", "r²SCAN+rVV10 force constants by finite differences in our DFT code, 7 runs (23 to 177 atoms): 217 to 1,700 s each on 16 vCPUs (AMD EPYC, AMD EPYC 9755, Intel Xeon).", "r²SCAN+rVV10 force constants by finite differences in our DFT code (2 atoms): 57 s on 8 vCPUs (Intel Xeon).", "search for paths from the adsorbed complex with the learned potential PET-MAD and D3(BJ) (177 atoms): 7,316 s on 8 vCPUs (AMD EPYC 9755).", "r²SCAN+rVV10 search for a saddle in our DFT code, with the learned potential PET-MAD choosing the steps (177 atoms): 340 s on 16 vCPUs (AMD EPYC 9755)."]}